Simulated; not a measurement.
{"formula": "WMo6", "space_group": "I4/mmm", "property": "electric field gradients and quadrupole couplings", "method": {"name": "r²SCAN", "program": "dft", "known_error": "In our tests on 74 crystals, 83 quadrupole couplings of various elements lay typically 10% from the measured ones, and within 25% four times in five, though small ones can be far off."}, "notes": ["The gradients are for atoms at rest. Vzz is the tensor's principal value of largest size. A coupling is the size of eQVzz/h, for the isotope's tabulated quadrupole moment Q (Stone, IAEA, INDC(NDS)-0833, 2021). A site's number counts its element's sites in the structure's order.", "Spin–orbit coupling is left out, which can move the gradients at and beside W. In our tests it moved some heavy elements' by next to nothing, and Bi's in Bi₂Se₃ by over half.", "We haven't compared a gradient at W with measurement, so the known error doesn't cover it."], "caution": "Some of these results are doubtful; see the notes after them.", "values": {"sites": {"W": {"Vzz_1e21_V_per_m2": -1.1, "asymmetry": 0.0}, "Mo1": {"Vzz_1e21_V_per_m2": 0.28, "asymmetry": 0.0, "Vzz_axis": "along c", "isotope": "95Mo", "quadrupole_coupling_size_MHz": 0.15, "highest_NQR_line_MHz": 0.045}, "Mo2": {"Vzz_1e21_V_per_m2": -0.34, "asymmetry": 0.0, "Vzz_axis": "along c", "isotope": "95Mo", "quadrupole_coupling_size_MHz": 0.18, "highest_NQR_line_MHz": 0.054}, "Mo3": {"Vzz_1e21_V_per_m2": 0.2, "asymmetry": 0.0, "Vzz_axis": "along c", "isotope": "95Mo", "quadrupole_coupling_size_MHz": 0.109, "highest_NQR_line_MHz": 0.033}}}, "structure": {"cell": {"a": 3.154, "c": 22.062}, "sites": [["W", "2a", 0, 0, 0], ["Mo", "4e", 0, 0, 0.143], ["Mo", "4e", 0, 0, 0.2856], ["Mo", "4e", 0, 0, 0.4284]], "relaxed_in": "r²SCAN", "starting_structure": "a guess, made by putting other elements into another crystal's structure, and relaxing or resizing it with learned potentials"}, "ground_state": {"method": "r²SCAN", "program": "dft", "energy_above_hull_meV_per_atom": 3, "magnetic_order": "none"}, "notes_on_the_results": {"notes": ["By Löwdin's projections, Mo1's d orbitals hold 5.23 electrons, and dxy + dx²−y² − (dxz + dyz)/2 − dz² is +0.01, with z along the axis of Vzz; Mo2's d orbitals hold 5.23 electrons, and dxy + dx²−y² − (dxz + dyz)/2 − dz² is −0.01, with z along the axis of Vzz; Mo3's d orbitals hold 5.27 electrons, and dxy + dx²−y² − (dxz + dyz)/2 − dz² is 0.00, with z along the axis of Vzz. These counts move charge from anions to cations, so they compare only between sites with like neighbours, and to about 0.03 electron. A positive imbalance makes Vzz more positive, but uneven p orbitals, which aren't counted, often outweigh it.", "At W, a coarser mesh of k-points may change the gradient by up to a quarter, or by 0.04 × 10²¹ V/m² where it is small."]}, "run_times": {"this_property": ["r²SCAN single point with electric field gradients (7 atoms, 3,888 k-points): 14 s on 16 vCPUs (AMD EPYC).", "r²SCAN single point with electric field gradients (7 atoms, 1,600 k-points): 16 s on 4 vCPUs (AMD EPYC).", "r²SCAN single point (7 atoms, 1,024 k-points): 12 s on 4 vCPUs (AMD EPYC).", "Together these used 5.6 vCPU-minutes."]}}